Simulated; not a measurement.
{"formula": "C14H12Br4", "space_group": "P-1", "property": "Bader charges", "method": {"name": "r²SCAN+rVV10, with Bader's analysis of the density", "program": "our DFT code", "known_error": "In our tests on over 100 crystals, our DFT code's and VASP's mean charges of an element differed by 0.01 e in the median, and by about 0.3 e at most, in perchlorates, where our DFT code's match a calculation with all the electrons."}, "notes": ["Sites are numbered by element in the order of the structure's list, and are given only where an element's atoms differ by 0.05 e or more.", "A Bader charge is not an oxidation state: in a salt it's usually smaller, and in an alloy it also counts how the atoms share the space.", "Our own script averages the atoms' charges, and gives any maximum of the density on a bond between two like atoms of a non-metal or metalloid to those atoms.", "The remaining notes are on the crystal's structure and ground state.", "In a crystal of molecules, the gap in r²SCAN+rVV10 was typically 35 to 45% narrower than by G₀W₀ in our tests."], "values": {"mean_charges_e": {"C": -0.02, "H": 0.08, "Br": -0.19}, "charges_of_unlike_sites_e": {"C1": -0.01, "C2": -0.03, "C3": -0.04, "C4": 0.01, "C5": 0.01, "C6": -0.04, "C7": -0.03}, "mean_basin_volumes_Å3": {"C": 9.9, "H": 6.1, "Br": 35.8}}, "structure": {"cell": {"a": 6.591, "b": 7.123, "c": 8.695, "alpha": 84.59, "beta": 77.98, "gamma": 64.51}, "sites": [["C", "2i", 0.0172, 0.091, 0.4745], ["C", "2i", 0.0918, 0.7864, 0.6465], ["C", "2i", 0.1579, 0.143, 0.5479], ["C", "2i", 0.2304, 0.8383, 0.7159], ["C", "2i", 0.2639, 0.021, 0.6655], ["C", "2i", 0.3432, 0.7025, 0.841], ["C", "2i", 0.4086, 0.0836, 0.7392], ["H", "2i", 0.0661, 0.6472, 0.6851], ["H", "2i", 0.1843, 0.2816, 0.5089], ["H", "2i", 0.2561, 0.6086, 0.8988], ["H", "2i", 0.3757, 0.7814, 0.9276], ["H", "2i", 0.4422, 0.0447, 0.2274], ["H", "2i", 0.4577, 0.198, 0.6702], ["Br", "2i", 0.2323, 0.2269, 0.9431], ["Br", "2i", 0.3464, 0.51, 0.2517]], "relaxed_in": "r²SCAN+rVV10", "starting_structure": "a measured one from the Crystallography Open Database"}, "ground_state": {"method": "r²SCAN+rVV10", "program": "our DFT code", "energy_above_hull_meV_per_atom": 108, "magnetic_order": "none"}, "run_times": {"this_property": ["Our DFT code, r²SCAN+rVV10 single point with Bader charges (30 atoms, 120 k-points): 18 s on 16 vCPUs (AMD EPYC)."]}}